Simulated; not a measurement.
{"formula": "Sc3MgAg4", "space_group": "P4/mmm", "property": "optical response and colour of a metal", "method": {"name": "r²SCAN", "program": "dft", "known_error": "In our tests on 21 metals, its reflectance near 633 nm missed the measured one by 4 percentage points in the median, but by 19 to 28 in copper, TiN and AuAl₂, and in an earlier test by 38 in VN."}, "notes": ["The spectrum is that of independent particles, without local fields or spin–orbit coupling. The free electrons' damping isn't calculated, but taken as 0.1 eV. The transitions between bands are smeared by 0.1 eV, and their lifetimes, which would smooth peaks and dips, are left out.", "A reflectance is a flat surface's at normal incidence, and the colour is that of its mirror reflection in daylight. They and ε are means over polarisations. The film is free-standing and has that mean ε, and the sunlight is AM1.5G. The sphere is far smaller than the wavelength, and a value for a range is a mean over photon energy.", "r²SCAN puts the filled d bands of Ag too high, so any transitions from them begin too low, in a true metal by some tenths of an eV.", "The lowest plasmon is taken as the first energy at which ε₁ rises through zero with an ε₂ under 2, or under 5 if that zero is sharp. The strongest peak of energy loss can lie far higher. Over 8 eV ε₁ often grazes zero, so the plasmon can be many eV wide, and another zero could have counted. Its energy hasn't been tested against measurement."], "values": {"unscreened_plasma_energy_of_free_electrons_eV": 4.85, "least_unscreened_plasma_energy_over_polarisations_eV": 4.76, "polarisation_of_plasmon_and_onset": "none, as they are those of the mean ε", "lowest_plasmon_eV": 11.01, "interband_onset_eV": null, "reflectance_percent": {"450 nm": 45, "550 nm": 45, "633 nm": 52, "650 nm": 53}, "permittivity_at_633_nm": {"ε1": -3.4, "ε2": 9.8}, "interband_ε2": {"0.5 eV": 61, "0.75 eV": 27, "1 eV": 15, "1.25 eV": 13, "1.5 eV": 12, "2 eV": 9.4, "3 eV": 8.1, "5 eV": 5.5}, "plasmonic_quality_−ε1/ε2_at_633_nm": 0.35, "colour_CIELAB": {"L*": 74, "a*": 5, "b*": 2, "C*": 5}, "sunlight_absorbed_by_an_opaque_piece_percent": 39, "daylight_through_a_10_nm_film_percent": 40, "width_of_hyperbolic_range_eV": 0.0, "absorption_of_a_small_sphere_in_water_um2_per_um3": {"400 to 700 nm": 26, "700 to 1350 nm": 7.9}, "mean_interband_ε2_from_800_to_2500_nm": 21}, "structure": {"cell": {"a": 3.39, "c": 13.579}, "sites": [["Sc", "1a", 0, 0, 0], ["Sc", "2g", 0, 0, 0.2537], ["Mg", "1b", 0, 0, 0.5], ["Ag", "2h", 0.5, 0.5, 0.128], ["Ag", "2h", 0.5, 0.5, 0.3783]], "relaxed_in": "r²SCAN", "starting_structure": "a calculated one from the Alexandria database"}, "ground_state": {"method": "r²SCAN", "program": "dft", "energy_above_hull_meV_per_atom": 12, "magnetic_order": "none"}, "notes_on_the_results": {"notes": ["The free electrons' plasma energy is 4.85 eV (4.9 across c and 4.8 along c). The mean ε₁ first rises through zero at 4.00 eV, but with an ε₂ of 4.8 that is too damped to count as a plasmon. With such a loss a zero counts only if its width is under a fifth of its energy, and this one's width is 1.68 eV. The lowest zero that is sharp, or has little loss, is the plasmon at 11.01 eV.", "Up to 8 eV, the mean ε₂ of the transitions between bands has a local peak of 8.3 at 5.7 eV. It is already over 1 at 0.3 eV, the lowest energy that is looked at, so no onset is given. A clear window, in which it stays under 1 just above the plasmon, is looked for only where the plasmon lies under 5 eV.", "At 633 nm, by axis, ε is −1.6 + 11i across c and −7.0 + 7.4i along c. Depending on the polarisation, it reflects 47% across c and 63% along c, a contrast of 16 points.", "Between 0.5 and 5 eV, a small sphere of it in water absorbs with its most prominent peak at 3.80 eV, where its cross-section for each volume is 66 μm² per μm³ and ε is −1.3 + 5.1i. The sphere's plasmon needs ε₁ near −3.5 and a small ε₂.", "From 2.69 eV to 3.36 eV, ε₁ is negative for one polarisation and positive for another, and that is the widest of several such stretches. But to count as hyperbolic it has to be larger in size than ε₂ in both, and no such range is 0.05 eV wide. Within that stretch it comes nearest at 3.16 eV, where ε is −2.2 + 8.0i across c and 1.8 + 8.1i along c."]}, "run_times": {"this_property": ["r²SCAN single point with independent-particle optics (8 atoms, 392 k-points, 123 bands, k·p interpolation between the k-points): 88 s on 4 vCPUs (AMD EPYC)."]}}